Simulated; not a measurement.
{"formula": "Y3In5O12", "space_group": "Ia-3d", "property": "phonon spectrum", "method": {"name": "harmonic phonons by finite displacements in r²SCAN", "program": "The DFT code for the forces and phonopy 4.13 for the interpolation, with our own scripts for the force constants and sums", "known_error": "In our tests of r²SCAN on insulators without moments, the highest optical frequency at Γ, without any longitudinal shift, was typically 1.3% from the measured one (91 crystals) and the entropy at 298 K 1.2% (62), with nine in ten within about 6 and 4%, but one soft polar mode was 30% too low."}, "notes": ["The force constants are from frozen waves at 2 distinct wavevectors, on a superlattice that is at least 13 Å across.", "The LO–TO splitting is from Born charges and ε∞ found by perturbation theory with r²SCAN.", "The sums over the modes are given whether or not the crystal survives to each temperature, and leave out anharmonicity and thermal expansion.", "An instability between the calculated wavevectors could be missed, as could a weak one to a uniform strain.", "The Debye temperature is that of a Debye spectrum with the same mean frequency, and can lie far from the usual one, which rests on the sound waves.", "The dispersion's lines are in the reciprocal axes of the conventional cell, and run from Γ up to the wave that doubles the primitive cell. A point with * is interpolated, which is least sure for the lowest branches, and can make a real mode imaginary. At ζ = 0 the longitudinal modes have their shift for that direction. Only the lowest and the highest modes are listed, and … stands for the rest.", "The remaining notes are on the crystal's structure and ground state.", "The gap of an oxide of Zn, Cd, In or tetravalent Sn in r²SCAN is often half the real one."], "structure": {"cell": {"a": 13.002}, "sites": [["Y", "24c", 0.125, 0, 0.25], ["In", "16a", 0, 0, 0], ["In", "24d", 0.375, 0, 0.25], ["O", "96h", 0.0208, 0.064, 0.6525]], "relaxed_in": "r²SCAN", "starting_structure": "a calculated one from the Alexandria database"}, "values": {"has_imaginary_modes": false, "highest_frequency_cm-1": 686, "optical_frequencies_at_gamma_cm-1": [61, 61, 61, 70, 70, 70, 79, 79, 79, 93, 93, 93, 94, 94, 94, 95, 95, 95, 100, 100, 100, 100, 100, 100, 100, 100, 103, 107, 107, 107, 107, 107, 111, 111, 111, 111, 111, 111, 118, 118, 118, 119, 119, 119, 120, 130, 130, 130, 141, 141, 141, 141, 141, 146, 146, 146, 157, 157, 157, 165, 165, 165, 165, 174, 174, 174, 175, 175, 175, 178, 178, 178, 187, 187, 187, 187, 187, 191, 191, 191, 193, 193, 193, 197, 203, 203, 205, 206, 206, 206, 207, 207, 207, 207, 215, 215, 215, 223, 223, 223, 223, 223, 223, 227, 227, 230, 230, 230, 230, 230, 246, 246, 246, 262, 262, 264, 264, 264, 266, 266, 276, 276, 280, 280, 280, 280, 290, 290, 290, 302, 302, 302, 303, 303, 303, 306, 321, 321, 321, 322, 332, 332, 332, 342, 342, 348, 348, 348, 350, 350, 350, 362, 362, 362, 370, 370, 378, 378, 378, 390, 390, 390, 395, 422, 422, 438, 438, 438, 443, 443, 447, 447, 447, 447, 447, 447, 453, 453, 454, 454, 454, 477, 477, 477, 482, 482, 482, 491, 511, 541, 541, 541, 552, 552, 552, 560, 560, 560, 564, 564, 564, 567, 567, 567, 581, 581, 581, 591, 591, 594, 594, 610, 610, 610, 620, 620, 620, 633, 633, 633, 633, 633, 652, 652, 662, 662, 662, 667, 667, 667, 667, 674, 675, 684, 684, 684, 686], "frequencies_at_zone_boundary_cm-1": {"H": [49, 49, 58, 58, 58, 58, 62, 62, 62, 62, 62, 62, 84, 84, 98, 98, 98, 98, 98, 98, 98, 98, 98, 98, 104, 104, 104, 104, 104, 104, 104, 104, 104, 104, 118, 118, 118, 118, 118, 118, 121, 121, 125, 125, 125, 125, 133, 133, 133, 133, 133, 133, 139, 139, 141, 141, 141, 141, 141, 141, 146, 146, 146, 146, 146, 146, 171, 171, 179, 179, 179, 179, 179, 179, 183, 183, 183, 183, 183, 183, 184, 184, 184, 184, 205, 205, 205, 205, 205, 205, 209, 209, 212, 212, 212, 212, 212, 212, 226, 226, 226, 226, 232, 232, 232, 232, 232, 232, 238, 238, 238, 238, 238, 238, 273, 273, 273, 273, 273, 273, 277, 277, 280, 280, 280, 280, 280, 280, 297, 297, 297, 297, 300, 300, 300, 300, 300, 300, 313, 313, 313, 313, 313, 313, 320, 320, 320, 320, 332, 332, 332, 332, 332, 332, 355, 355, 397, 397, 397, 397, 397, 397, 410, 410, 410, 410, 410, 410, 435, 435, 435, 435, 435, 435, 443, 443, 443, 443, 458, 458, 458, 458, 458, 458, 477, 477, 489, 489, 489, 489, 489, 489, 540, 540, 540, 540, 557, 557, 557, 557, 568, 568, 568, 568, 568, 568, 576, 576, 576, 576, 576, 576, 613, 613, 613, 613, 613, 613, 627, 627, 647, 647, 647, 647, 647, 647, 661, 661, 661, 661, 661, 661, 664, 664, 681, 681, 681, 681, 681, 681]}, "dispersion_cm-1": {"(ζ, 0, 0)": {"ζ = 0": [0, 0, 0, 61, 61, 61, 70, 70, 70, 79, 79, 79, 93, 93, 93, 94, 94, 94, 95, 95, 95, 100, 100, 100, 100, 100, 100, 100, 101, 103, 107, 107, 107, 107, 107, 111, 111, 111, "…", 667, 667, 667, 674, 675, 684, 684, 684, 686], "ζ = 1/2*": [37, 37, 61, 62, 62, 67, 69, 70, 70, 76, 76, 78, 79, 79, 83, 88, 88, 89, 94, 96, 97, "…", 675, 678, 682, 682, 683, 685], "ζ = 1": [49, 49, 58, 58, 58, 58, 62, 62, 62, 62, 62, 62, 84, 84, 98, 98, 98, 98, 98, 98, 98, 98, 98, 98, 104, 104, 104, 104, 104, 104, 104, 104, 104, 104, 119, 119, 119, 119, 119, 119, 121, 121, 125, 125, 125, 125, 133, 133, 133, 133, 133, 133, 139, 139, 141, 141, 141, 141, 141, 141, 146, 146, 146, 146, 146, 146, "…", 627, 627, 647, 647, 647, 647, 647, 647, 661, 661, 661, 661, 661, 661, 664, 664, 681, 681, 681, 681, 681, 681]}, "(ζ, ζ, 0)": {"ζ = 0": [0, 0, 0, 61, 61, 61, 70, 70, 70, 79, 79, 79, 93, 93, 93, 94, 94, 94, 95, 95, 95, 100, 100, 100, 100, 100, 100, 100, 101, 103, 107, 107, 107, 107, 107, 111, 111, 111, "…", 667, 667, 667, 674, 675, 684, 684, 684, 686], "ζ = 1/4*": [27, 28, 51, 63, 64, 65, 68, 70, 74, 75, 78, 81, 82, 84, 85, "…", 677, 682, 683, 685, 686], "ζ = 1/2*": [48, 48, 55, 55, 68, 68, 70, 70, 75, 75, 78, 78, 82, 82, 84, 84, 89, 89, 92, 92, 96, 96, 99, 99, 100, 100, 102, 102, 104, 104, "…", 663, 663, 668, 668, 677, 677, 681, 681, 686, 686]}, "(ζ, ζ, ζ)": {"ζ = 0": [0, 0, 0, 61, 61, 61, 70, 70, 70, 79, 79, 79, 93, 93, 93, 94, 94, 94, 95, 95, 95, 100, 100, 100, 100, 100, 100, 100, 101, 103, 107, 107, 107, 107, 107, 111, 111, 111, "…", 667, 667, 667, 674, 675, 684, 684, 684, 686], "ζ = 1/2*": [61, 61, 61, 61, 64, 64, 64, 64, 81, 81, 81, 81, 82, 82, 82, 82, 91, 91, 91, 91, 95, 95, 95, 95, 98, 98, 98, 98, 102, 102, 102, 102, 111, 111, 111, 111, 121, 121, 121, 121, 123, 123, 123, 123, 131, 131, 131, 131, 133, 133, 133, 133, 136, 136, 136, 136, 144, 144, 144, 144, "…", 643, 643, 643, 643, 645, 645, 645, 645, 662, 662, 662, 662, 673, 673, 673, 673, 684, 684, 684, 684], "ζ = 1": [49, 49, 58, 58, 58, 58, 62, 62, 62, 62, 62, 62, 84, 84, 98, 98, 98, 98, 98, 98, 98, 98, 98, 98, 104, 104, 104, 104, 104, 104, 104, 104, 104, 104, 119, 119, 119, 119, 119, 119, 121, 121, 125, 125, 125, 125, 133, 133, 133, 133, 133, 133, 139, 139, 141, 141, 141, 141, 141, 141, 146, 146, 146, 146, 146, 146, "…", 627, 627, 647, 647, 647, 647, 647, 647, 661, 661, 661, 661, 661, 661, 664, 664, 681, 681, 681, 681, 681, 681]}}, "density_of_states": {"bin_width_cm-1": 40, "percent_of_modes": [0, 5, 12, 9, 9, 10, 6, 7, 6, 3, 4, 6, 2, 3, 6, 3, 6, 2]}, "mean_frequency_cm-1": 313, "mean_frequency_by_element_cm-1": {"Y": 157, "In": 175, "O": 409}, "debye_temperature_of_the_mean_frequency_K": 600, "widest_gap_cm-1": 29, "branch_groups": [{"branches": 184, "range_cm-1": [0, 458], "kinetic_energy_percent": {"O": 50, "In": 31, "Y": 19}}, {"branches": 8, "range_cm-1": [477, 511], "kinetic_energy_percent": {"O": 93}}, {"branches": 48, "range_cm-1": [540, 686], "kinetic_energy_percent": {"O": 94}}], "zero_point_energy_meV_per_atom": 58.1, "vibrational_free_energy_meV_per_atom": {"50 K": 58, "100 K": 56, "200 K": 45, "298 K": 25, "600 K": -72, "1000 K": -258}, "vibrational_entropy_J_per_K_mol_atoms": {"50 K": 1.7, "100 K": 6.3, "200 K": 15.3, "298 K": 22.7, "600 K": 38.1, "1000 K": 50.4}, "isochoric_heat_capacity_J_per_K_mol_atoms": {"50 K": 3.9, "100 K": 9.6, "200 K": 16.6, "298 K": 20.1, "600 K": 23.5, "1000 K": 24.4}, "isochoric_specific_heat_at_298_K_J_per_g_K": 0.389, "mean_on_site_force_constant_N_per_m": {"Y": 154, "In": 314, "O": 184}, "rms_displacement_along_one_axis_at_298_K_Å": {"Y": 0.075, "In": 0.074, "O": 0.089}, "rms_displacement_along_one_axis_at_0_K_Å": {"Y": 0.038, "In": 0.034, "O": 0.058}}, "ground_state": {"method": "r²SCAN", "program": "dft", "energy_above_hull_meV_per_atom": 105, "magnetic_order": "none"}, "notes_on_the_results": {"notes": ["The optical frequencies at Γ are without the shift of the longitudinal modes, which takes none above the highest.", "The zone's boundary is listed only where a wave doubles the cell. The softest mode there has 65% of its kinetic energy on O and 34% on In. O moves furthest."]}, "run_times": {"this_property": ["r²SCAN single point, 19 runs: from 58 s (80 atoms, 32 k-points) to 4.6 min (160 atoms, 16 k-points) on 16 vCPUs, summing to 42 min.", "r²SCAN DFPT permittivity and Born charges with their ground state (80 atoms, 3×3×3 k-mesh, further k-points of its own for the field's response): 2.0 min on 16 vCPUs (Intel Xeon).", "phonopy, phonon spectrum and thermal properties from given force constants (80 atoms): 20 s on 4 vCPUs (Intel Xeon).", "phonopy, phonon density of states from given force constants (80 atoms): 3 s on 4 vCPUs (Intel Xeon).", "phonopy, phonon dispersion from given force constants (80 atoms): 5 s on 4 vCPUs (Intel Xeon).", "Together these used 12 vCPU-hours."]}}